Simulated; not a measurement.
{"formula": "SrCa5O6", "space_group": "C2/m", "property": "point defect", "of": {"defect": "Li on Ca's site", "site": ["Ca", "4h", 0, 0.1683, 0.5]}, "method": {"name": "HSE06 supercell at one k-point, with the atoms held where r²SCAN left them after a search in PBEsol, and corrected for its size", "program": "VASP 6.6.1, with our DFT code for the band gap and the permittivities, and pydefect 0.10.1 for the correction", "known_error": "Only two deep acceptors' levels were checked, which were 0.06 and 0.13 eV deeper than measured; it binds localised holes less deeply than our study in r²SCAN, by up to 2 eV in the widest gaps."}, "notes": ["Only the nearest neighbours are listed, so longer bonds may be left out.", "The remaining notes are on the crystal's structure and ground state.", "The gap in r²SCAN is typically 20 to 30% too narrow, by our tests."], "caution": "Some of these results are doubtful; see the notes after them.", "values": {"host_band_gap_eV": 5.19, "stable_charges": [0, -1], "further_charges_may_be_stable": true, "transition_levels": [{"charges": "0/-1", "above_valence_band_eV": null, "below_conduction_band_eV": null}]}, "structure": {"cell": {"a": 5.954, "b": 10.314, "c": 5.949, "beta": 109.48}, "sites": [["Sr", "2a", 0, 0, 0], ["Ca", "2d", 0, 0.5, 0.5], ["Ca", "4g", 0, 0.3334, 0], ["Ca", "4h", 0, 0.1683, 0.5], ["O", "4i", 0.2582, 0, 0.7435], ["O", "8j", 0.2433, 0.3281, 0.7462]], "relaxed_in": "r²SCAN", "starting_structure": "a calculated one from the Alexandria database"}, "ground_state": {"method": "r²SCAN", "program": "our DFT code", "energy_above_hull_meV_per_atom": 19, "magnetic_order": "none"}, "notes_on_the_results": {"notes": ["Charges from +1 to −1 were calculated, in a supercell of 60 atoms whose images lie 9.7 Å apart. There, at one mean-value k-point, away from Γ, VASP relaxed eleven defect structures with PBEsol, and then, with r²SCAN, the best at each charge that the defect held. A relaxation stops, often at its first step in the second functional, once it is predicted to gain under 4 meV more in the first or 8 meV in the second, and that gain is counted. One that runs out of steps may have up to 50 meV left. The size correction (after Kumagai and Oba) uses a static permittivity of 15.3 to 15.6 by axis. Of three sites it is on the one that is lowest at a charge of −1, by 0.01 and 0.06 eV in PBEsol. Its other charges were started only there, and on another site its levels may differ.", "VASP then ran HSE06 on two of the defect's structures and on the perfect cell, with the atoms held. Those are the states that were stable in r²SCAN or might become so, and the hybrid hasn't tested any other charge. The valence-band top is the perfect cell's highest level, moved by r²SCAN's step from its k-point to the true top, and the gap of 5.2 eV is HSE06's by our DFT code.", "As the Fermi level rises through the gap, the defect's charge goes from 0 to −1. (0/−1) isn't settled: at a charge of 0, the study in r²SCAN, with self-interaction taken out, traps its hole, and the hybrid binds it less than that study does, and by under 0.6 eV if at all, on a structure from that study. It isn't known whether the defect can turn positive.", "Counting from the valence-band top, the study from r²SCAN's energies, in the same gap, has (0/−1) at 0.93 eV. That study's energy at a charge of 0 isn't plain r²SCAN's, whose self-interaction tends to spread a carrier. The trapped hole's energy is taken from its orbital, as calculated in the same structure without that carrier.", "At a charge of −1, it has 4 O at 2.08 to 2.54 Å, where Ca had 6 O at 2.35 to 2.45 Å (of which 2 O are now 2.88 Å away), and lies 0.4 Å off the site.", "With self-interaction taken out, the study in r²SCAN traps a hole 0.93 eV from the valence-band top, at a charge of 0. Methods can differ by half an eV or more on such a carrier, even on one structure.", "These further numbers aren't settled. A state at a charge of 0 isn't counted, since a carrier is bound less than in r²SCAN with its self-interaction taken out. If it is counted, then by HSE06's own states, at 0 and −1, (0/−1) lies 0.43 eV above the valence-band top.", "No starting structure put a second hole into the first one's distortion, so a state with two may lie lower than any here, which would deepen its level or add one.", "HSE06 often makes so wide a gap too narrow, by a few tenths of an eV or, in the widest, by over 2 eV, so levels may lie further from one edge or both than is given, and one just inside the true gap may be missed."]}, "run_times": {"this_property": ["Our DFT code, r²SCAN single point (12 atoms, 60 k-points): 9 s on 4 vCPUs (AMD EPYC).", "Our DFT code, HSE06 single point with band energies (12 atoms, 36 k-points, bands at 1 k-point): 34 s on 16 vCPUs (AMD EPYC).", "Our DFT code, r²SCAN single point with band energies (12 atoms, 5×5×5 k-mesh, bands at 4 k-points): 13 s on 4 vCPUs (AMD EPYC).", "Our DFT code, r²SCAN DFPT Γ-point phonons, permittivity and Born charges with their ground state (12 atoms, 60 k-points, further k-points of its own for the field's response): 26 s on 16 vCPUs (AMD EPYC).", "pydefect, finite-size charge corrections, 18 runs: 2 to 4 s each on 4 vCPUs (AMD EPYC), summing to 54 s.", "Its runs, timed or not, include those on the perfect crystal, and the semilocal search for the defect's structures."]}}